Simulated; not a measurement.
{"material": "amorphous Si₅₁Y₂₅La₁₈Zr₆ oxide", "nominal_atomic_percent": {"La": 6.46, "O": 64.09, "Si": 18.31, "Y": 8.98, "Zr": 2.15}, "how_its_cells_were_made": "The learned potential PET-MAD-S 1.6 cooled 6 melts of about 101 atoms (starting temperature 3900 to 4500 K) at 86 to 98 K/ps, with its pressure corrected to DFT's, to 45% of their starting temperature, and then to 300 K in a few ps. VASP, in r²SCAN+rVV10 without spin, then relaxed each glass's atoms and volume at 0 K. Springs kept the hot anions from pairing. So fast a quench leaves more disorder than a real glass has, and the composition may really crystallise or unmix.", "cell": "Number 3 of 6. One cell's values scatter about the glass's.", "atoms_in_the_cell": {"La": 6, "O": 66, "Si": 19, "Y": 10, "Zr": 2}, "structure": {"method": "A learned potential's quench, last relaxed in r²SCAN+rVV10 by our DFT code.", "cubic_cell_side_angstrom": 11.128, "positions_angstrom": {"La": [[6.62, 3.02, 1.01], [9.42, 5.32, 7.32], [10.52, 0.96, 6.7], [6.11, 1.5, 8.19], [5.04, 7.79, 8.84], [9.23, 3.65, 3.74]], "O": [[8.26, 5.18, 0.68], [4.34, 3.96, 4.9], [7.52, 6.35, 5.9], [6.06, 0.79, 5.78], [7.37, 10.58, 8.93], [1.87, 3.73, 3.84], [6.78, 3.76, 3.63], [0.19, 8.63, 8.5], [6.97, 9.77, 2.3], [4.36, 4.8, 0.62], [7.02, 7.29, 3.06], [11.0, 8.57, 4.0], [8.79, 2.27, 1.3], [1.74, 0.08, 10.17], [6.07, 3.5, 9.77], [8.5, 7.78, 7.72], [1.06, 7.34, 0.14], [2.67, 0.92, 1.61], [3.85, 2.21, 10.85], [9.72, 9.84, 6.85], [2.19, 2.92, 6.06], [6.19, 0.86, 10.8], [10.42, 3.07, 7.92], [4.33, 10.65, 8.22], [7.55, 5.7, 9.31], [4.8, 9.26, 4.05], [9.0, 7.39, 10.57], [7.28, 3.77, 7.49], [10.9, 4.92, 9.72], [0.45, 11.09, 4.69], [1.07, 9.46, 6.29], [5.19, 5.44, 8.34], [5.7, 9.46, 10.76], [8.28, 8.62, 4.87], [2.01, 3.38, 1.23], [4.26, 9.96, 1.74], [9.18, 11.07, 2.51], [6.39, 7.1, 0.16], [8.3, 10.14, 0.11], [10.46, 0.13, 9.14], [9.15, 8.46, 2.13], [8.95, 1.57, 5.13], [6.68, 1.2, 3.07], [3.05, 6.35, 9.66], [10.89, 2.0, 2.78], [1.77, 0.95, 7.53], [10.39, 4.6, 5.38], [2.21, 10.01, 3.44], [3.29, 8.21, 7.12], [0.02, 4.9, 2.3], [0.25, 2.35, 10.33], [4.04, 2.55, 7.94], [4.61, 6.78, 5.54], [2.44, 5.72, 2.34], [10.75, 7.17, 6.39], [4.87, 6.47, 2.67], [1.81, 3.48, 8.63], [3.65, 7.41, 0.8], [6.36, 8.76, 6.71], [2.14, 7.9, 4.75], [10.77, 0.37, 0.65], [3.9, 0.58, 4.11], [4.45, 2.68, 2.32], [3.04, 8.89, 10.01], [2.31, 5.62, 5.77], [9.35, 6.32, 3.61]], "Si": [[3.12, 7.18, 5.82], [9.93, 1.23, 1.74], [0.27, 0.72, 10.32], [8.45, 9.84, 1.7], [3.85, 5.97, 1.57], [7.75, 6.36, 10.83], [1.53, 4.39, 2.37], [2.49, 2.37, 7.58], [8.54, 7.67, 3.47], [2.52, 7.5, 10.68], [3.3, 2.35, 1.22], [1.06, 9.47, 4.56], [7.69, 7.91, 6.32], [10.88, 8.68, 6.93], [2.78, 4.16, 5.19], [3.82, 10.26, 3.26], [6.54, 4.6, 8.64], [6.85, 10.56, 10.47], [0.21, 3.47, 9.17]], "Y": [[3.82, 10.96, 10.94], [4.79, 10.05, 6.13], [7.8, 11.08, 4.44], [1.65, 1.23, 3.56], [2.08, 9.96, 8.3], [6.0, 5.7, 4.42], [3.8, 4.24, 9.68], [0.27, 6.46, 4.44], [10.5, 6.06, 0.41], [9.29, 9.28, 9.18]], "Zr": [[5.44, 2.17, 4.14], [5.64, 8.27, 1.79]]}}, "density": {"method": "The volume that VASP's r²SCAN+rVV10 gave after the learned potential's quench.", "known_error": "It was 4% from the measured density (root mean square) in 45 oxide glasses and dense films.", "g_per_cm3": 4.21}, "thermal_conductivity": {"method": "Calculated by the harmonic theory of Allen and Feldman, in r²SCAN+rVV10 without spin, by our plane-wave PAW DFT code. That relaxed the cell's atoms again at its volume, to 0.003 eV/Å, and found its force constants by perturbation theory, at 500 eV and Γ. They were interpolated to 4×4×4 wavevectors, with the long-ranged forces of the Born charges. A mode's diffusivity sums its couplings to the others by the heat flux, and we gave that sum's delta function a Gaussian's standard deviation of 1.2 meV, which is four spacings of the lower half of the modes. The modes have Bose–Einstein statistics, and the structure is frozen at every temperature. Anharmonicity, the long free paths of sound waves, any electrons' heat and a film's interfaces are left out.", "known_error": "It usually reads low, and it failed its check on films. For about 55 bulk oxide glasses at room temperature, it gave a median 0.8 of the measured value, and 0.65 to 1.1 for eight in ten. About a quarter of those were measured as diffusivities, which we multiplied by our own heat capacities. For 19 oxide and nitride films the median was 0.8 too, but that range was 0.5 to 1.6, and it predicted the changes between one laboratory's films no better than assuming none. In–Zn and In–Ga–Zn oxides read 0.45 to 0.75, and no oxide of Hf or Zr could be checked. Other temperatures are nearly unchecked, and the cold values can be much lower still, as Si₃N₄'s was at 100 K.", "at_300_k_w_per_m_k": 0.724, "along_x_y_and_z_at_300_k_w_per_m_k": [0.681, 0.785, 0.707], "by_temperature_w_per_m_k": {"100 K": 0.39, "150 K": 0.525, "200 K": 0.615, "250 K": 0.678, "300 K": 0.724, "400 K": 0.785, "500 K": 0.821, "600 K": 0.845}}, "dielectric_response": {"method": "Perturbation theory in r²SCAN+rVV10 by our DFT code, on a shifted 2×2×2 mesh, with the ions' part from the harmonic modes at Γ. One soft mode can dominate that part in a cell.", "known_error": "These weren't themselves checked against measurements. In 356 oxide cells both constants were a median 2% above those of a method in VASP, whose static constant erred by about 25% against measured oxides. That one was 1.6 to 1.8 times too high for five of nine films with much La or Zr, and only 0.4 to 0.6 of the four highest measured constants, those of Nb₂O₅, SrTa₂O₆, LaLuO₃ and a bismuth borate.", "electronic_dielectric_constant": 3.23, "static_dielectric_constant": 12.4, "mean_born_charges_e": {"La": 4.03, "O": -2.01, "Si": 3.25, "Y": 3.7, "Zr": 4.71}}, "run_times": ["r²SCAN+rVV10 relaxation, perturbation theory with a field and Allen–Feldman sums in our DFT code (103 atoms): 502 s on 16 vCPUs (AMD EPYC)."]}